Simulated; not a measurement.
{"material": "amorphous SiO₂/largely crystalline HfO₂ with an oxide layer of 50% Al and 50% Eu", "family": "dipole layers between amorphous silica and largely crystalline hafnia", "design": {"dopant": "Eu", "codopant": "Al", "share": 50}, "added_cations_1e14_per_cm2": {"Al": 3.63, "Eu": 3.63}, "method": "Learned potentials made this structure. NEP89 quenched the two films, and PET-MAD relaxed them, and then, with every mass set to 25 u, melted the middle of the stack at 5000 K, held it at 3200 K for 4.5 ps, cooled it to 1400 K in 9 ps and then to 100 K, and relaxed it. r²SCAN in VASP at 420 eV (PAW, Γ point, dipole correction) then relaxed it for up to 12 steps, towards 0.12 eV/Å. Atoms tagged 0 stayed where the potentials put them, and those tagged 2 moved as one body. A threshold shift is the vacuum step of a blank, which is the same stack with a layer of HfO₂, less this stack's. The learned potential is poor for open 4f shells, so it melted Y in place of Eu, and only the DFT relaxation tells the two apart. There Eu is trivalent, with its 4f electrons held in the core, so their levels are left out of the gap. Our DFT code has no PAW file of Eu, Gd or Yb with 4f in the core, so VASP calculated these cells. The undoped ones are our DFT code's.", "check_against_measurements": "This method missed its check: for six elements, differences between mean shifts were 0.32 V off, where 0.25 was allowed and predicting no change gives 0.44. That supports a large change's direction, and not its size. The other quantities are unchecked. Measured with Al alone, in other stacks: +40 mV for each 10¹⁴/cm² (Suarez-Segovia et al., IEEE Electron Device Letters), and +0.12 V for 0.56 nm of its oxide (Zheng et al., IEEE Transactions on Electron Devices, 2022). No measured shift was compared for Eu.", "limits": "There is no silicon channel, gate metal or fixed charge, and the layer was put at the interface by hand. The potentials have no explicit long-range electrostatics. PET-MAD's energies favour large dipoles more than r²SCAN's do, so it probably exaggerates differences between layers. The slab's free faces can set its gap. The melt's height is fixed by an assumed volume for each oxide, which the added thickness mostly repeats.", "note": "This is one small glass. Its step scatters from glass to glass by 0.6 to 1.2 V, depending on the layer, so only the mean of many is a prediction. A state's shares are of its weight inside VASP's PAW spheres, and another division would give other shares.", "zero_of_the_shifts": "The blank only adds HfO₂ to HfO₂, which should shift nothing, yet its vacuum step lies 0.26 ± 0.05 V from that of the stack with no layer, for an unknown cause. So the zero of these shifts is unsure by about that much, and those from the blank were mostly more negative than the measured ones. This layer's mean shift is negative from the blank and positive from the stack with no layer, so the calculation doesn't show which way it moves a threshold.", "threshold_shift_of_all_cells_V": {"mean": -0.202, "standard_error": 0.072, "cells": 128, "mean_from_the_stack_with_no_layer": 0.062}, "r2SCAN": {"vacuum_step_hafnia_less_silica_eV": -1.069, "slab_gap_eV": 4.308, "highest_filled_state_shares": {"Si": 0.0, "O": 0.92, "Hf": 0.07, "Eu": 0.0, "Al": 0.0}, "lowest_empty_state_shares": {"Si": 0.0, "O": 0.14, "Hf": 0.86, "Eu": 0.0, "Al": 0.0}, "threshold_shift_V": -0.709, "largest_force_left_eV_per_angstrom": 0.31, "dopants": {"Al": {"effective_coordination_number": 4.67, "oxygen_bond_angstrom": 1.842, "share_of_its_oxygens_on_Si": 0.0, "share_of_its_oxygens_on_Hf": 1.0}, "Eu": {"effective_coordination_number": 5.71, "oxygen_bond_angstrom": 2.315, "share_of_its_oxygens_on_Si": 0.61, "share_of_its_oxygens_on_Hf": 0.61}}, "Si_O_Si_bridges": 44, "oxygens_on_one_Si": 9, "O_O_bonds": 0}, "structure_from_the_learned_potentials": {"cell_angstrom": [10.5, 10.5, 29.0], "elements": "Si O O Si O O O O O O O O O O Si O O O O Si O Si O Si O O O Si O O Si O Si Si O O O O O Si O O Si Si Si Si Si O O O O O O Si Si O O O Si Si Si Si O O O O O O Si Si O O O O O Hf O O Hf Hf O O O Hf Hf O Hf O Hf O O Hf O O O O O O O O O O Hf Hf O Hf O Hf Hf Hf O O Hf O O O O O O O O Hf O O O O O O Hf O O Hf O Hf Hf O Hf O Hf Hf Hf O O O O Eu O Al O O O Al O O O Eu Eu Al Eu O Al O O O", "tags": "01100000110010110111111101010010011001101110101111100110110000110000011012222112121222122211122222122121112111112111221112112121122211112221212211111111111111111111", "positions_angstrom": [[5.218, 5.362, 8.166], [1.247, 7.296, 12.882], [6.286, 2.879, 9.924], [4.324, 3.213, 6.277], [1.137, 1.319, 6.093], [6.629, 0.207, 6.295], [0.399, 10.289, 8.247], [4.559, 6.758, 7.607], [2.885, 3.066, 10.354], [3.304, 1.546, 12.56], [2.836, 3.386, 5.635], [2.194, 7.564, 6.823], [0.74, 8.546, 10.383], [7.838, 1.337, 8.412], [1.492, 3.118, 9.557], [9.167, 6.004, 10.243], [4.456, 1.588, 6.406], [8.82, 9.116, 9.724], [7.445, 7.45, 11.483], [9.892, 2.11, 11.589], [5.326, 5.341, 9.775], [4.659, 9.638, 9.583], [4.006, 10.192, 10.935], [5.814, 4.165, 10.8], [0.028, 6.51, 5.674], [8.564, 9.728, 14.607], [10.154, 7.907, 7.828], [0.742, 8.611, 12.051], [5.563, 3.87, 5.401], [4.366, 4.037, 7.699], [3.255, 3.075, 11.965], [4.326, 9.26, 6.454], [7.028, 4.199, 6.103], [9.699, 4.86, 9.245], [9.776, 8.933, 12.677], [3.38, 8.829, 8.819], [7.637, 2.713, 6.311], [6.092, 8.962, 10.015], [2.253, 3.953, 12.808], [1.472, 2.885, 6.371], [3.729, 9.146, 16.107], [7.6, 9.913, 12.083], [7.556, 8.947, 10.749], [0.607, 7.782, 6.504], [4.895, 9.376, 14.993], [0.201, 0.11, 6.625], [8.844, 10.473, 13.12], [7.126, 4.763, 11.58], [10.136, 0.836, 12.544], [9.757, 3.487, 12.41], [8.924, 6.008, 12.943], [1.792, 2.91, 7.963], [9.182, 0.542, 6.314], [8.191, 5.999, 11.519], [7.788, 2.35, 9.642], [9.522, 5.233, 7.724], [8.43, 1.702, 10.95], [0.492, 2.103, 10.362], [10.381, 8.952, 9.06], [7.81, 1.194, 6.811], [5.103, 0.162, 6.847], [3.623, 8.076, 7.393], [0.737, 4.57, 9.647], [8.739, 3.598, 9.348], [5.194, 0.178, 8.455], [0.514, 9.245, 5.79], [6.644, 5.122, 7.398], [0.252, 3.848, 5.898], [9.777, 5.136, 6.137], [3.316, 10.447, 12.374], [4.775, 3.704, 11.927], [8.309, 4.967, 5.415], [5.591, 9.956, 18.303], [5.525, 8.486, 21.774], [5.526, 5.766, 21.59], [2.028, 7.021, 23.172], [2.027, 5.767, 21.59], [2.758, 6.979, 17.611], [9.792, 6.235, 16.378], [5.523, 1.766, 23.163], [7.262, 7.112, 19.71], [3.773, 0.472, 23.528], [0.573, 7.174, 19.495], [7.274, 9.603, 22.06], [0.275, 4.358, 22.078], [2.022, 3.241, 21.781], [2.244, 6.072, 19.41], [7.271, 2.913, 23.598], [9.022, 1.766, 23.166], [9.024, 3.244, 21.785], [2.216, 2.286, 18.384], [7.602, 0.738, 15.748], [7.562, 9.689, 19.982], [7.274, 8.167, 23.594], [2.018, 0.517, 21.577], [9.029, 5.772, 21.596], [9.021, 0.519, 21.577], [2.027, 8.488, 21.774], [8.311, 10.382, 17.531], [0.272, 2.912, 23.599], [5.523, 0.515, 21.576], [0.27, 4.662, 20.044], [3.774, 4.356, 22.07], [1.834, 0.581, 19.476], [9.005, 2.473, 18.168], [3.893, 8.727, 18.212], [3.776, 8.169, 23.593], [7.026, 3.192, 18.229], [7.258, 8.686, 18.3], [0.273, 3.396, 18.548], [3.799, 4.573, 19.694], [6.17, 4.986, 17.694], [5.526, 7.019, 23.173], [8.106, 1.43, 13.871], [9.362, 5.061, 17.963], [7.242, 2.654, 16.216], [7.271, 0.471, 23.533], [3.778, 5.724, 23.545], [4.1, 9.681, 13.588], [1.63, 4.783, 17.846], [5.598, 7.455, 17.72], [3.776, 9.604, 22.056], [7.082, 1.65, 19.635], [3.763, 10.336, 19.865], [7.276, 5.724, 23.55], [7.256, 4.53, 19.921], [9.026, 8.49, 21.782], [0.211, 1.828, 19.841], [8.898, 0.772, 19.434], [5.525, 3.24, 21.779], [0.283, 5.725, 23.553], [2.021, 1.766, 23.165], [1.954, 9.525, 18.178], [5.642, 5.99, 19.406], [5.542, 6.05, 15.932], [1.227, 5.896, 15.387], [0.276, 9.606, 22.058], [0.27, 0.471, 23.534], [9.028, 7.022, 23.178], [9.15, 6.231, 19.576], [7.274, 4.358, 22.075], [3.927, 7.295, 19.77], [3.772, 2.913, 23.594], [0.28, 8.168, 23.592], [3.695, 6.418, 15.271], [7.977, 3.736, 14.106], [0.061, 9.839, 19.693], [3.67, 3.381, 18.226], [8.058, 6.984, 15.898], [5.816, 0.119, 15.404], [3.913, 4.329, 16.752], [2.637, 5.507, 16.464], [9.143, 7.816, 18.242], [1.85, 9.759, 12.454], [9.6, 4.628, 15.14], [7.795, 7.757, 13.931], [2.071, 7.926, 15.042], [5.455, 0.786, 19.564], [0.563, 5.104, 13.372], [5.793, 8.034, 14.832], [0.36, 8.548, 18.286], [0.417, 8.046, 16.514], [6.463, 5.227, 14.484], [5.045, 2.318, 18.571]]}, "structure_after_r2SCAN": {"cell_angstrom": [10.5, 10.5, 29.0], "elements": "Si O O Si O O O O O O O O O O Si O O O O Si O Si O Si O O O Si O O Si O Si Si O O O O O Si O O Si Si Si Si Si O O O O O O Si Si O O O Si Si Si Si O O O O O O Si Si O O O O O Hf O O Hf Hf O O O Hf Hf O Hf O Hf O O Hf O O O O O O O O O O Hf Hf O Hf O Hf Hf Hf O O Hf O O O O O O O O Hf O O O O O O Hf O O Hf O Hf Hf O Hf O Hf Hf Hf O O O O Eu O Al O O O Al O O O Eu Eu Al Eu O Al O O O", "tags": "01100000110010110111111101010010011001101110101111100110110000110000011012222112121222122211122222122121112111112111221112112121122211112221212211111111111111111111", "positions_angstrom": [[5.218, 5.362, 8.166], [1.4, 7.282, 12.716], [6.354, 2.903, 9.878], [4.324, 3.213, 6.277], [1.137, 1.319, 6.093], [6.629, 0.207, 6.295], [0.399, 10.289, 8.247], [4.559, 6.758, 7.607], [2.956, 3.095, 10.346], [3.373, 1.534, 12.538], [2.836, 3.386, 5.635], [2.194, 7.564, 6.823], [0.811, 8.574, 10.33], [7.838, 1.337, 8.412], [1.557, 3.137, 9.552], [9.16, 6.052, 10.107], [4.456, 1.588, 6.406], [8.837, 9.113, 9.706], [7.451, 7.443, 11.429], [9.993, 2.076, 11.543], [5.325, 5.34, 9.776], [4.672, 9.624, 9.564], [4.032, 10.188, 10.906], [5.873, 4.165, 10.77], [0.028, 6.51, 5.674], [8.736, 9.744, 14.535], [10.154, 7.907, 7.828], [0.833, 8.615, 11.981], [5.563, 3.87, 5.401], [4.366, 4.037, 7.699], [3.364, 3.056, 11.949], [4.326, 9.26, 6.454], [7.028, 4.199, 6.103], [9.758, 4.856, 9.226], [9.86, 8.879, 12.599], [3.38, 8.829, 8.819], [7.637, 2.713, 6.311], [6.106, 8.955, 9.989], [2.425, 3.939, 12.84], [1.472, 2.885, 6.371], [4.045, 9.211, 16.038], [7.672, 9.907, 12.04], [7.568, 8.939, 10.721], [0.607, 7.782, 6.504], [5.157, 9.48, 14.893], [0.201, 0.11, 6.625], [8.967, 10.436, 13.028], [7.195, 4.768, 11.515], [10.273, 0.758, 12.425], [9.915, 3.443, 12.378], [9.078, 5.972, 12.746], [1.792, 2.91, 7.963], [9.182, 0.542, 6.314], [8.231, 6.025, 11.405], [7.851, 2.348, 9.635], [9.522, 5.233, 7.724], [8.503, 1.701, 10.939], [0.575, 2.089, 10.311], [10.381, 8.952, 9.06], [7.81, 1.194, 6.811], [5.103, 0.162, 6.847], [3.623, 8.076, 7.393], [0.795, 4.594, 9.666], [8.842, 3.566, 9.347], [5.194, 0.178, 8.455], [0.514, 9.245, 5.79], [6.644, 5.122, 7.398], [0.252, 3.848, 5.898], [9.777, 5.136, 6.137], [3.399, 10.445, 12.355], [4.894, 3.65, 11.923], [8.309, 4.967, 5.415], [6.092, 9.895, 18.057], [6.034, 8.457, 21.531], [6.036, 5.738, 21.347], [2.538, 6.992, 22.928], [2.537, 5.738, 21.347], [3.215, 6.955, 17.431], [10.136, 6.423, 16.316], [6.032, 1.737, 22.92], [7.74, 7.077, 19.406], [4.283, 0.444, 23.285], [1.096, 7.167, 19.334], [7.784, 9.574, 21.817], [0.785, 4.329, 21.834], [2.532, 3.212, 21.538], [2.715, 6.024, 19.204], [7.781, 2.884, 23.354], [9.531, 1.737, 22.922], [9.534, 3.215, 21.541], [2.709, 2.296, 18.167], [7.857, 0.772, 15.633], [8.065, 9.651, 19.729], [7.784, 8.138, 23.35], [2.528, 0.488, 21.333], [9.538, 5.743, 21.353], [9.531, 0.49, 21.334], [2.536, 8.459, 21.53], [8.736, 10.391, 17.307], [0.782, 2.883, 23.356], [6.033, 0.486, 21.332], [0.779, 4.643, 19.82], [4.284, 4.327, 21.827], [2.328, 0.609, 19.269], [9.457, 2.497, 17.96], [4.354, 8.72, 18.058], [4.286, 8.14, 23.349], [7.487, 3.213, 18.087], [7.75, 8.598, 17.968], [0.734, 3.375, 18.335], [4.281, 4.545, 19.468], [6.53, 4.946, 17.537], [6.035, 6.99, 22.929], [8.296, 1.423, 13.755], [9.838, 5.122, 17.797], [7.614, 2.702, 16.067], [7.781, 0.442, 23.289], [4.288, 5.695, 23.302], [4.229, 9.697, 13.543], [2.08, 4.757, 17.646], [5.968, 7.415, 17.527], [4.285, 9.575, 21.813], [7.561, 1.634, 19.418], [4.278, 10.34, 19.629], [7.785, 5.695, 23.307], [7.745, 4.519, 19.715], [9.535, 8.461, 21.539], [0.683, 1.804, 19.581], [9.349, 0.723, 19.193], [6.035, 3.211, 21.535], [0.792, 5.696, 23.31], [2.531, 1.737, 22.921], [2.438, 9.514, 18.06], [6.095, 5.994, 19.223], [5.713, 6.063, 15.883], [1.484, 5.957, 15.295], [0.786, 9.577, 21.815], [0.78, 0.442, 23.29], [9.537, 6.994, 22.935], [9.651, 6.263, 19.409], [7.784, 4.329, 21.832], [4.382, 7.263, 19.597], [4.282, 2.884, 23.35], [0.789, 8.14, 23.349], [3.957, 6.428, 15.02], [8.155, 3.804, 13.998], [0.566, 9.847, 19.53], [4.16, 3.386, 17.99], [8.365, 7.34, 16.098], [6.042, 0.265, 15.217], [4.316, 4.405, 16.512], [2.944, 5.537, 16.252], [9.682, 7.869, 18.167], [1.952, 9.723, 12.494], [9.71, 4.931, 15.031], [8.008, 7.658, 13.927], [2.41, 8.034, 14.814], [5.96, 0.74, 19.31], [0.733, 5.165, 13.275], [6.021, 8.13, 14.741], [0.871, 8.576, 18.177], [0.828, 8.165, 16.387], [6.842, 5.537, 14.434], [5.528, 2.303, 18.336]]}, "run_times": ["melt and quench of 2 cells with the learned potential PET-MAD, 64 runs (164 atoms): 2,429 to 6,359 s each on 4 vCPUs (AMD EPYC, Intel Xeon).", "r²SCAN relaxation in VASP, 128 runs (164 atoms): 1,006 to 4,947 s each on 16 vCPUs (AMD EPYC, Intel Xeon).", "HSE06 single point in VASP, 4 runs (164 atoms): 1,212 to 1,855 s each on 16 vCPUs (AMD EPYC)."]}